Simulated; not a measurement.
{"formula": "Ta3V3B4", "space_group": "Amm2", "property": "orbital make-up of the electronic states", "method": {"name": "r²SCAN, with Löwdin's projections of the states", "program": "our DFT code", "known_error": "In our tests on 61 crystals, our DFT code and VASP agreed within 0.05 eV on a centre and 1 point on a share nine times in ten, but another choice of orbitals often changes a share by 10 to 60% of itself, and typically moves a centre by 0.1 eV, or by 0.3 for an early metal's d and 0.7 for a metal's p."}, "notes": ["Our DFT code projects the states on free atoms' orbitals, made orthogonal by Löwdin's method, and our own script averages over energy, so counts and shares are approximate.", "A shell's centre is the mean energy of the middle 80% of its filled states, over all its element's atoms, and its marks are the means around their 10% and 90% points. Its count includes its share of the bonds, so a formally empty shell has one too.", "Energies are from the Fermi level, and states are counted down to −17 eV. A shell may have gaps between its marks, so its centre is a mean and needn't be a level. Weight in a distant band can pull a mark far out, and the centre too.", "Densities of states are of both spins, and are converged to about 5%, except beside narrow peaks and in dips. Those at the Fermi level are averaged over about 0.1 eV, so beside a steep edge they take in its tail.", "The rest of the states lies in shells that aren't named, such as most elements' outer s, or in no orbital, as between the atoms. Most metals' empty p shells aren't projected on, so their neighbours' counts and shares take in part of that weight.", "These states are calculated without spin–orbit coupling, which would split Ta 5d."], "structure": {"cell": {"a": 3.191, "b": 8.39, "c": 8.375}, "sites": [["Ta", "2a", 0, 0, 0], ["Ta", "4d", 0, 0.1809, 0.3229], ["V", "2a", 0, 0, 0.6423], ["V", "4e", 0.5, 0.2459, 0.573], ["B", "2b", 0.5, 0, 0.2119], ["B", "2b", 0.5, 0, 0.4374], ["B", "4e", 0.5, 0.1074, 0.8159]], "relaxed_in": "r²SCAN", "starting_structure": "a calculated one from the Alexandria database"}, "values": {"filled_shells": {"Ta 5d": {"electrons_per_atom": 4.0, "centre_eV": -2.88, "lower_mark_eV": -6.8, "upper_mark_eV": -0.8}, "V 3d": {"electrons_per_atom": 3.9, "centre_eV": -1.74, "lower_mark_eV": -4.5, "upper_mark_eV": -0.5}, "B 2p": {"electrons_per_atom": 2.6, "centre_eV": -3.64, "lower_mark_eV": -7.1, "upper_mark_eV": -1.6}}, "states_at_the_fermi_level_per_eV_per_atom": 0.3, "mean_states_per_eV_per_atom_in_ranges_from_the_fermi_level": {"−1.5 to 0 eV": 0.68, "−0.3 to 0 eV": 0.37, "0 to 0.3 eV": 0.26, "0 to 1.5 eV": 0.35}, "shares_at_the_fermi_level_percent": {"V 3d": 58, "Ta 5d": 25, "B 2p": 9, "the rest": 7}, "states_at_the_fermi_level_per_eV_per_atom_of_its_element": {"Ta 5d": 0.25, "V 3d": 0.58, "B 2p": 0.067}}, "ground_state": {"method": "r²SCAN", "program": "our DFT code", "energy_above_hull_meV_per_atom": 26, "magnetic_order": "none"}, "notes_on_the_results": {"notes": ["Within 1.5 eV of the Fermi level the density of states, per eV and atom and averaged over about 0.1 eV, is highest (0.85) at −0.75 eV. Within 1.5 eV of the Fermi level it is lowest (0.25) at +0.20 eV."]}, "run_times": {"this_property": ["Our DFT code, r²SCAN single point with density of states (10 atoms, 396 k-points, 2,541-point k-mesh for the density of states): 31 s on 16 vCPUs (AMD EPYC)."]}}